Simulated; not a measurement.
{"formula": "PbCuScSe3", "space_group": "Cmcm", "property": "electric field gradients and quadrupole couplings", "method": {"name": "r²SCAN", "program": "dft", "known_error": "In our tests on 74 crystals, 83 quadrupole couplings of various elements lay typically 10% from the measured ones, and within 25% four times in five, though small ones can be far off."}, "notes": ["The gradients are for atoms at rest. Vzz is the tensor's principal value of largest size. A coupling is the size of eQVzz/h, for the isotope's tabulated quadrupole moment Q (Stone, IAEA, INDC(NDS)-0833, 2021). A site's number counts its element's sites in the structure's order.", "Spin–orbit coupling is left out, which can move the gradients at and beside Pb. In our tests it moved some heavy elements' by next to nothing, and Bi's in Bi₂Se₃ by over half.", "We haven't compared a gradient at Pb with measurement, so the known error doesn't cover it.", "The remaining notes are on the crystal's structure and ground state.", "r²SCAN puts Cu's and Ag's filled d levels too high, so such a compound's gap is typically 0.6 to 1.1 eV too narrow, and can close.", "With spin–orbit coupling a gap in r²SCAN is usually too narrow, so it needn't be nearer the real one than the gap without."], "caution": "Some of these results are doubtful; see the notes after them.", "structure": {"cell": {"a": 3.948, "b": 13.455, "c": 10.164}, "sites": [["Pb", "4c", 0, 0.2434, 0.25], ["Cu", "4c", 0, 0.532, 0.25], ["Sc", "4a", 0, 0, 0], ["Se", "4c", 0, 0.9238, 0.25], ["Se", "8f", 0, 0.3647, 0.556]], "relaxed_in": "r²SCAN", "starting_structure": "a calculated one, made by putting other elements into a structure from the Materials Project or the Crystallography Open Database and relaxing it with the learned potential PET-OMat"}, "values": {"sites": {"Pb": {"Vzz_1e21_V_per_m2": -7.08, "asymmetry": 0.62}, "Cu": {"Vzz_1e21_V_per_m2": 0.94, "asymmetry": 0.37, "Vzz_axis": "along a", "isotope": "63Cu", "quadrupole_coupling_size_MHz": 4.98, "highest_NQR_line_MHz": 2.55}, "Sc": {"Vzz_1e21_V_per_m2": 0.84, "asymmetry": 0.81, "isotope": "45Sc", "quadrupole_coupling_size_MHz": 4.48, "highest_NQR_line_MHz": 0.892}, "Se1": {"Vzz_1e21_V_per_m2": -8.79, "asymmetry": 0.21}, "Se2": {"Vzz_1e21_V_per_m2": 4.68, "asymmetry": 0.17}}}, "ground_state": {"method": "r²SCAN", "program": "dft", "energy_above_hull_meV_per_atom": 2, "magnetic_order": "none"}, "notes_on_the_results": {"notes": ["By Löwdin's projections, Cu's d orbitals hold 9.78 electrons, and dxy + dx²−y² − (dxz + dyz)/2 − dz² is −0.01, with z along the axis of Vzz. These counts move charge from anions to cations, so they compare only between sites with like neighbours, and to about 0.03 electron. A positive imbalance makes Vzz more positive, but uneven p orbitals, which aren't counted, often outweigh it.", "Where the asymmetry is near 1, Vzz's sign and axis say little."]}, "run_times": {"this_property": ["r²SCAN single point with electric field gradients (12 atoms, 180 k-points): 35 s on 4 vCPUs (Intel Xeon).", "r²SCAN single point (12 atoms, 180 k-points): 22 s on 4 vCPUs (AMD EPYC).", "Together these used 3.8 vCPU-minutes."]}}